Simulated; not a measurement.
{"formula": "AgAu", "space_group": "Pmma", "property": "optical response and colour of a metal", "method": {"name": "r²SCAN", "program": "dft", "known_error": "In our tests on 21 metals, its reflectance near 633 nm missed the measured one by 4 percentage points in the median, but by 19 to 28 in copper, TiN and AuAl₂, and in an earlier test by 38 in VN."}, "notes": ["The spectrum is that of independent particles, without local fields or spin–orbit coupling. The free electrons' damping isn't calculated, but taken as 0.1 eV. The transitions between bands are smeared by 0.1 eV, and their lifetimes, which would smooth peaks and dips, are left out.", "A reflectance is a flat surface's at normal incidence, and the colour is that of its mirror reflection in daylight. They and ε are means over polarisations. The film is free-standing and has that mean ε, and the sunlight is AM1.5G. The sphere is far smaller than the wavelength, and a value for a range is a mean over photon energy.", "r²SCAN puts the filled d bands of Ag and Au too high, so any transitions from them begin too low, in a true metal by some tenths of an eV.", "The lowest plasmon is taken as the first energy at which ε₁ rises through zero with an ε₂ under 2, or under 5 if that zero is sharp."], "structure": {"cell": {"a": 4.802, "b": 2.862, "c": 5.069}, "sites": [["Ag", "2e", 0.25, 0, 0.1646], ["Au", "2f", 0.25, 0.5, 0.6663]], "relaxed_in": "r²SCAN", "starting_structure": "a calculated one from the Alexandria database"}, "values": {"unscreened_plasma_energy_of_free_electrons_eV": 8.21, "least_unscreened_plasma_energy_over_polarisations_eV": 7.91, "polarisation_of_plasmon_and_onset": "none, as they are those of the mean ε", "lowest_plasmon_eV": null, "interband_onset_eV": null, "reflectance_percent": {"450 nm": 46, "550 nm": 83, "633 nm": 90, "650 nm": 90}, "permittivity_at_633_nm": {"ε1": -16, "ε2": 3.6}, "interband_ε2": {"0.5 eV": 57, "0.75 eV": 36, "1 eV": 18, "1.25 eV": 7.7, "1.5 eV": 5.1, "2 eV": 2.6, "3 eV": 6.0, "5 eV": 4.1}, "plasmonic_quality_−ε1/ε2_at_633_nm": 4.3, "colour_CIELAB": {"L*": 92, "a*": -3, "b*": 28, "C*": 29}, "sunlight_absorbed_by_an_opaque_piece_percent": 17, "daylight_through_a_10_nm_film_percent": 56, "width_of_hyperbolic_range_eV": 0.0, "absorption_of_a_small_sphere_in_water_um2_per_um3": {"400 to 700 nm": 35, "700 to 1350 nm": 1.1}, "mean_interband_ε2_from_800_to_2500_nm": 21}, "measured": ["Measured on Au0.5Ag0.5 (alloy, Fm-3m): plasma energy 9.02 eV (film, Drude term of a Drude plus two-critical-point model)."], "ground_state": {"method": "r²SCAN", "program": "dft", "energy_above_hull_meV_per_atom": 7, "magnetic_order": "none"}, "notes_on_the_results": {"notes": ["The free electrons' plasma energy is 8.21 eV (8.4 along a, 8.3 along b and 7.9 along c). The mean ε₁ first rises through zero at 6.10 eV, but with an ε₂ of 3.0 that is too damped to count as a plasmon. With such a loss a zero counts only if its width is under a fifth of its energy, and this one's width is 5.78 eV. The mean ε has no plasmon up to 24 eV.", "Up to 8 eV, the mean ε₂ of the transitions between bands has a local peak of 6.1 at 3.1 eV. It is already over 1 at 0.3 eV, the lowest energy that is looked at, so no onset is given.", "At 633 nm, depending on the polarisation, it reflects 90% along a, 92% along b and 88% along c, a contrast of 4 points.", "Between 0.5 and 5 eV, a small sphere of it in water absorbs with its most prominent peak at 2.56 eV, where its cross-section for each volume is 68 μm² per μm³ and ε is −3.7 + 4.0i for the polarisation that absorbs most. By 5 eV that cross-section has risen further, to 93. The sphere's plasmon needs ε₁ near −3.5 and a small ε₂.", "From 5.86 eV to 6.38 eV, ε₁ is negative for one polarisation and positive for another. But to count as hyperbolic it has to be larger in size than ε₂ in both, and no such range is 0.05 eV wide. Within that stretch it comes nearest at 6.12 eV, where ε is −0.22 + 3.1i along a, 0.06 + 2.8i along b and 0.23 + 3.1i along c.", "The remaining notes are on the crystal's structure and ground state.", "The crystal lies 7 meV per atom above another structure of this formula, one built by analogy with a form of CuAu, in space group P4/mmm."]}, "run_times": {"this_property": ["r²SCAN single point with independent-particle optics (4 atoms, 840 k-points, 420-point k-mesh for the optics, 62 bands, k·p interpolation between the k-points): 57 s on 4 vCPUs (Intel Xeon)."]}}